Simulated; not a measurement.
{"formula": "Ba2Au4Zn3Bi", "space_group": "P-4m2", "property": "electric field gradients and quadrupole couplings", "method": {"name": "r²SCAN", "program": "dft", "known_error": "These runs use's own PAW data, which differ from the ground state's."}, "notes": ["Spin–orbit coupling is left out, which can move the gradients at and beside Au and Bi. In our tests it moved some heavy elements' by next to nothing, and Bi's in Bi₂Se₃ by over half."], "values": {"sites": {"Ba": {"Vzz_1e21_V_per_m2": 1.13, "asymmetry": 0.39, "isotope": "137Ba", "quadrupole_coupling_size_MHz": 6.47, "highest_NQR_line_MHz": 3.32}, "Au1": {"Vzz_1e21_V_per_m2": 27.3, "asymmetry": 0.0, "isotope": "197Au", "quadrupole_coupling_size_MHz": 362, "highest_NQR_line_MHz": 181}, "Au2": {"Vzz_1e21_V_per_m2": 25.8, "asymmetry": 0.0, "isotope": "197Au", "quadrupole_coupling_size_MHz": 341, "highest_NQR_line_MHz": 171}, "Au3": {"Vzz_1e21_V_per_m2": 19.8, "asymmetry": 0.57, "isotope": "197Au", "quadrupole_coupling_size_MHz": 262, "highest_NQR_line_MHz": 138}, "Zn1": {"Vzz_1e21_V_per_m2": 0.71, "asymmetry": 0.0, "isotope": "67Zn", "quadrupole_coupling_size_MHz": 2.09, "highest_NQR_line_MHz": 0.627}, "Zn2": {"Vzz_1e21_V_per_m2": -4.18, "asymmetry": 0.0, "isotope": "67Zn", "quadrupole_coupling_size_MHz": 12.3, "highest_NQR_line_MHz": 3.7}, "Bi": {"Vzz_1e21_V_per_m2": -29.1, "asymmetry": 0.0, "Vzz_axis": "along c", "isotope": "209Bi", "quadrupole_coupling_size_MHz": 297, "highest_NQR_line_MHz": 49.5}}}, "structure": {"cell": {"a": 4.735, "c": 10.769}, "sites": [["Ba", "2g", 0, 0.5, 0.2381], ["Au", "1a", 0, 0, 0], ["Au", "1b", 0.5, 0.5, 0], ["Au", "2g", 0, 0.5, 0.6533], ["Zn", "1c", 0.5, 0.5, 0.5], ["Zn", "2g", 0, 0.5, 0.892], ["Bi", "1d", 0, 0, 0.5]], "relaxed_in": "r²SCAN", "starting_structure": "a calculated one from the Alexandria database"}, "ground_state": {"method": "r²SCAN", "program": "dft", "energy_above_hull_meV_per_atom": 100, "magnetic_order": "none"}, "notes_on_the_results": {"notes": ["The gradients are for atoms at rest. Vzz is the tensor's principal value of largest size. A coupling is the size of eQVzz/h, for the isotope's tabulated quadrupole moment Q (Stone, IAEA, INDC(NDS)-0833, 2021, and for Bi arXiv:2503.19488). A site's number counts its element's sites in the structure's order.", "By Löwdin's projections in the DFT code, Bi's p orbital along the axis of Vzz holds 1.25 electrons, and the two across it 1.26 each on average. These counts move charge from anions to cations, so they compare only between sites with like neighbours, and to about 0.03 electron. In our tests an imbalance of under 0.2 electron followed the gradient poorly.", "The gradient at Au1, Au2 and Au3 is less sure than the known error says. Those of linear gold(I) were 11 to 38% too small, and those of square-planar gold(III) up to 1.9 mm/s off, most of all where the measured one is near zero.", "At Ba, Au1, Au2, Au3, Zn1 and Zn2, a coarser mesh of k-points may change the gradient by up to a quarter, or by 0.04 × 10²¹ V/m² where it is small."]}, "run_times": {"this_property": ["r²SCAN single point with electric field gradients (10 atoms, 1,620 k-points): 3.3 min on 4 vCPUs (Intel Xeon).", "r²SCAN single point with electric field gradients on a coarser k-mesh as a check (10 atoms, 768 k-points): 75 s on 4 vCPUs (Intel Xeon).", "r²SCAN single point (10 atoms, 384 k-points): 2.2 min on 4 vCPUs (Intel Xeon).", "Together these used 27 vCPU-minutes."]}}